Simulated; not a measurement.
{"material": "CuAu(101) on NbO(110) (niobium monoxide structure)", "family": "metal films on metallic oxides", "design": {"metal": "CuAu(101)", "substrate": "NbO(110)"}, "interface": "CuAu(101) on NbO(110) (niobium monoxide structure)", "metal_structure": "L1₀", "model": "A clean film on a clean face, at 0 K. It is strained to a common cell with at least six of its atoms to a layer, and never to a smaller one or a multiple of that, even where the two lattices match, so it usually meets the face at many different sites. The work of adhesion is the work to part them, or twice the metal's surface energy if that is less. The contact angle follows from it by the Young–Dupré equation.", "method": "r²SCAN+rVV10 with PAW at 450 eV, in the DFT code. The learned potential PET-MAD searched for the face's reconstruction and the film's placing, and DFT relaxed the lowest that it found, with the ceramic's lower half held and the film's outer layers rigid. There is no dipole correction. Each material's crystal and surface energy, and an insulator's band edges, were calculated once beforehand, and aren't among this design's timed runs.", "check_against_measurements": {"summary": "No measurement of wetting was found for these crystals, so the values are unchecked. On insulating oxides and halides, the same method's changes were 0.73 J/m² off, against 0.84 for predicting none.", "properties": {}}, "warnings": ["The film is perfectly ordered, and none of its elements is let gather at a face. Its contact angle is only formal."], "caution": "Some of these results are doubtful; see the notes after them.", "work_of_adhesion_J_per_m2": 2.43, "work_to_part_J_per_m2": 2.43, "work_to_part_before_sides_relax_J_per_m2": 2.7, "work_to_part_by_PET_MAD_J_per_m2": 1.88, "given_back_as_sides_relax_J_per_m2": {"film": 0.22, "ceramic": 0.04}, "contact_angle_degrees": 43, "metal_surface_energy_J_per_m2": 1.41, "ceramic_surface_energy_mean_of_both_faces_J_per_m2": 2.82, "first_layer_above_highest_ceramic_atom_angstrom": 2.1, "first_layer_to_nearest_ceramic_atom": {"Au–Nb": {"least_angstrom": 2.6, "mean_angstrom": 2.98, "film_atoms": 8, "film_atoms_near_the_least": 6, "near_means_within_angstrom": 0.35}, "Au–O": {"least_angstrom": 2.5, "mean_angstrom": 3.11, "film_atoms": 8, "film_atoms_near_the_least": 3, "near_means_within_angstrom": 0.35}, "Cu–Nb": {"least_angstrom": 2.55, "mean_angstrom": 2.98, "film_atoms": 8, "film_atoms_near_the_least": 4, "near_means_within_angstrom": 0.35}, "Cu–O": {"least_angstrom": 2.09, "mean_angstrom": 2.95, "film_atoms": 8, "film_atoms_near_the_least": 2, "near_means_within_angstrom": 0.35}}, "in_the_top_angstrom_of_a_cell_of_the_bare_face": "1 Nb and 1 O", "area_angstrom2": 100.2, "film_principal_strains": [0.0189, -0.0476], "angle_as_laid_between_film_shortest_in_plane_bond_and_face_shortest_repeat_degrees": 45.3, "k_mesh": [4, 2, 1], "crystals": ["NbO is indexed in Pm-3m, with a = 4.208 Å, as DFT relaxed it. It started from the Crystallography Open Database's entry 1010410, which PET-MAD relaxed first.", "CuAu is indexed in P4/mmm, with a = 2.845 Å, c = 3.533 Å, as DFT relaxed it. It started from the Crystallography Open Database's entry 9004223, which PET-MAD relaxed first."], "structure_relaxed_by_PET_MAD": {"cell_angstrom": [[-5.952, 4.208, 0.0], [-5.952, -12.625, 0.0], [0.0, 0.0, 27.385]], "elements": ["Nb", "Nb", "Nb", "Nb", "Nb", "Nb", "Nb", "Nb", "O", "O", "O", "O", "O", "O", "O", "O", "Nb", "Nb", "Nb", "Nb", "O", "O", "O", "O", "Nb", "Nb", "Nb", "Nb", "Nb", "Nb", "Nb", "Nb", "O", "O", "O", "O", "O", "O", "O", "O", "Nb", "Nb", "Nb", "Nb", "O", "O", "O", "O", "Nb", "Nb", "Nb", "Nb", "Nb", "Nb", "Nb", "Nb", "O", "O", "O", "O", "O", "O", "O", "O", "Nb", "Nb", "Nb", "Nb", "O", "O", "O", "O", "Cu", "Cu", "Cu", "Cu", "Cu", "Cu", "Cu", "Cu", "Au", "Au", "Au", "Au", "Au", "Au", "Au", "Au", "Cu", "Cu", "Cu", "Cu", "Cu", "Cu", "Cu", "Cu", "Au", "Au", "Au", "Au", "Au", "Au", "Au", "Au", "Cu", "Cu", "Cu", "Cu", "Cu", "Cu", "Cu", "Cu", "Au", "Au", "Au", "Au", "Au", "Au", "Au", "Au", "Cu", "Cu", "Cu", "Cu", "Cu", "Cu", "Cu", "Cu", "Au", "Au", "Au", "Au", "Au", "Au", "Au", "Au"], "positions_angstrom": [[-10.428, -6.314, 5.609], [-4.476, -6.314, 5.609], [-4.476, 2.104, 5.609], [-4.476, -2.105, 5.609], [-7.428, -6.312, 5.612], [-7.428, -2.103, 5.612], [-7.428, -10.52, 5.612], [-1.476, -2.103, 5.612], [-7.453, -8.418, 5.503], [-7.453, -4.209, 5.503], [-1.502, -0.0, 5.503], [-7.453, -0.0, 5.503], [-10.401, -8.418, 5.5], [-4.45, -8.418, 5.5], [-4.45, -0.001, 5.5], [-4.45, -4.209, 5.5], [-8.928, -8.418, 6.93], [-8.928, -4.21, 6.93], [-2.976, -0.001, 6.93], [-2.976, -4.21, 6.93], [-5.951, -6.314, 7.029], [-5.951, -2.105, 7.029], [-5.951, -10.522, 7.029], [-5.951, 2.103, 7.029], [-7.44, -6.313, 8.488], [-7.44, -2.104, 8.488], [-7.44, -10.521, 8.488], [-1.488, -2.104, 8.488], [-10.416, -6.313, 8.488], [-4.464, -6.313, 8.488], [-4.464, 2.104, 8.488], [-4.464, -2.104, 8.488], [-10.416, -8.417, 8.488], [-4.464, -8.417, 8.488], [-4.464, -0.0, 8.488], [-4.464, -4.208, 8.488], [-7.44, -8.417, 8.488], [-7.44, -4.208, 8.488], [-1.488, -0.0, 8.488], [-7.44, 0.0, 8.488], [-5.946, -8.427, 9.981], [-5.948, -4.202, 9.982], [-0.004, -0.0, 9.982], [-5.953, -0.006, 9.991], [-8.932, -6.306, 9.937], [-3.012, -6.308, 9.962], [-2.942, 2.104, 9.965], [-2.963, -2.107, 9.988], [-10.381, -6.291, 11.544], [-4.448, -6.311, 11.612], [-4.408, 2.094, 11.529], [-4.424, -2.13, 11.584], [-7.509, -6.311, 11.538], [-7.487, -2.093, 11.511], [-7.462, -10.537, 11.615], [-1.526, -2.108, 11.631], [-7.368, -8.427, 11.502], [-7.407, -4.206, 11.47], [-1.462, -0.004, 11.483], [-7.428, 0.01, 11.483], [-10.446, -8.414, 11.459], [-4.53, -8.41, 11.539], [-4.497, -0.014, 11.494], [-4.514, -4.221, 11.512], [-8.924, -8.431, 12.792], [-8.901, -4.16, 12.863], [-2.982, 0.011, 12.883], [-2.983, -4.265, 12.922], [-6.035, -6.282, 12.767], [-5.991, -2.058, 12.689], [-5.882, -10.618, 12.799], [-5.891, 2.154, 12.729], [-17.419, -19.699, 14.838], [-10.81, -9.696, 15.046], [-18.207, -17.157, 15.124], [-14.395, -13.535, 15.29], [-16.05, -8.066, 15.227], [-13.635, -16.042, 15.143], [-15.198, -10.568, 14.56], [-18.911, -14.292, 14.624], [-13.292, -8.844, 15.149], [-12.75, -11.584, 14.982], [-14.251, -6.262, 14.629], [-16.235, -15.271, 14.895], [-11.778, -14.176, 15.151], [-15.57, -17.891, 15.175], [-16.874, -12.583, 15.084], [-14.699, -20.425, 15.322], [-13.274, -7.432, 17.35], [-12.487, -10.148, 17.36], [-19.918, -17.525, 17.418], [-16.209, -13.835, 17.369], [-11.761, -12.704, 17.344], [-15.501, -16.383, 17.377], [-16.953, -11.169, 17.403], [-14.764, -19.03, 17.511], [-10.696, -8.265, 17.332], [-9.872, -10.875, 17.395], [-17.342, -18.267, 17.375], [-13.562, -14.608, 17.473], [-15.094, -9.332, 17.381], [-12.842, -17.246, 17.33], [-14.371, -11.944, 17.403], [-18.093, -15.624, 17.275], [-16.509, -19.459, 19.669], [-9.814, -9.464, 19.669], [-17.253, -16.828, 19.669], [-13.534, -13.146, 19.669], [-15.021, -7.885, 19.669], [-12.79, -15.776, 19.669], [-14.278, -10.516, 19.669], [-17.997, -14.198, 19.669], [-12.418, -8.674, 19.669], [-11.674, -11.305, 19.669], [-19.113, -18.67, 19.669], [-15.393, -14.987, 19.669], [-16.881, -9.727, 19.669], [-14.649, -17.618, 19.669], [-16.137, -12.357, 19.669], [-19.857, -16.039, 19.669], [-12.314, -7.247, 21.885], [-11.57, -9.878, 21.885], [-19.01, -17.242, 21.885], [-15.29, -13.56, 21.885], [-10.826, -12.508, 21.885], [-14.546, -16.19, 21.885], [-16.034, -10.93, 21.885], [-13.802, -18.82, 21.885], [-15.662, -20.662, 21.885], [-14.918, -6.458, 21.885], [-16.406, -18.032, 21.885], [-12.686, -14.349, 21.885], [-14.174, -9.088, 21.885], [-17.894, -12.771, 21.885], [-13.43, -11.719, 21.885], [-17.15, -15.401, 21.885]]}, "structure_relaxed_by_DFT": {"cell_angstrom": [[-5.952, 4.208, 0.0], [-5.952, -12.625, 0.0], [0.0, 0.0, 27.385]], "elements": ["Nb", "Nb", "Nb", "Nb", "Nb", "Nb", "Nb", "Nb", "O", "O", "O", "O", "O", "O", "O", "O", "Nb", "Nb", "Nb", "Nb", "O", "O", "O", "O", "Nb", "Nb", "Nb", "Nb", "Nb", "Nb", "Nb", "Nb", "O", "O", "O", "O", "O", "O", "O", "O", "Nb", "Nb", "Nb", "Nb", "O", "O", "O", "O", "Nb", "Nb", "Nb", "Nb", "Nb", "Nb", "Nb", "Nb", "O", "O", "O", "O", "O", "O", "O", "O", "Nb", "Nb", "Nb", "Nb", "O", "O", "O", "O", "Cu", "Cu", "Cu", "Cu", "Cu", "Cu", "Cu", "Cu", "Au", "Au", "Au", "Au", "Au", "Au", "Au", "Au", "Cu", "Cu", "Cu", "Cu", "Cu", "Cu", "Cu", "Cu", "Au", "Au", "Au", "Au", "Au", "Au", "Au", "Au", "Cu", "Cu", "Cu", "Cu", "Cu", "Cu", "Cu", "Cu", "Au", "Au", "Au", "Au", "Au", "Au", "Au", "Au", "Cu", "Cu", "Cu", "Cu", "Cu", "Cu", "Cu", "Cu", "Au", "Au", "Au", "Au", "Au", "Au", "Au", "Au"], "positions_angstrom": [[-10.428, -6.314, 5.609], [-4.476, -6.314, 5.609], [-4.476, 2.104, 5.609], [-4.476, -2.105, 5.609], [-7.428, -6.312, 5.612], [-7.428, -2.103, 5.612], [-7.428, -10.52, 5.612], [-1.476, -2.103, 5.612], [-7.453, -8.418, 5.503], [-7.453, -4.209, 5.503], [-1.502, -0.0, 5.503], [-7.453, -0.0, 5.503], [-10.401, -8.418, 5.5], [-4.45, -8.418, 5.5], [-4.45, -0.001, 5.5], [-4.45, -4.209, 5.5], [-8.928, -8.418, 6.93], [-8.928, -4.21, 6.93], [-2.976, -0.001, 6.93], [-2.976, -4.21, 6.93], [-5.951, -6.314, 7.029], [-5.951, -2.105, 7.029], [-5.951, -10.522, 7.029], [-5.951, 2.103, 7.029], [-7.44, -6.313, 8.488], [-7.44, -2.104, 8.488], [-7.44, -10.521, 8.488], [-1.488, -2.104, 8.488], [-10.416, -6.313, 8.488], [-4.464, -6.313, 8.488], [-4.464, 2.104, 8.488], [-4.464, -2.104, 8.488], [-10.416, -8.417, 8.488], [-4.464, -8.417, 8.488], [-4.464, 0.0, 8.488], [-4.464, -4.208, 8.488], [-7.44, -8.417, 8.488], [-7.44, -4.208, 8.488], [-1.488, 0.0, 8.488], [-7.44, 0.0, 8.488], [-5.949, -8.426, 9.964], [-5.946, -4.213, 9.959], [-0.008, -0.005, 9.957], [-5.956, 0.002, 9.963], [-8.933, -6.314, 9.929], [-3.01, -6.312, 9.959], [-2.944, 2.098, 9.963], [-2.968, -2.112, 9.976], [-10.389, -6.299, 11.511], [-4.471, -6.319, 11.587], [-4.412, 2.1, 11.507], [-4.422, -2.123, 11.555], [-7.492, -6.315, 11.501], [-7.491, -2.104, 11.496], [-7.442, -10.531, 11.605], [-1.521, -2.114, 11.581], [-7.4, -8.427, 11.472], [-7.421, -4.212, 11.431], [-1.464, -0.001, 11.469], [-7.426, -0.001, 11.472], [-10.44, -8.413, 11.426], [-4.509, -8.413, 11.485], [-4.484, -0.009, 11.466], [-4.5, -4.227, 11.483], [-8.938, -8.424, 12.781], [-8.909, -4.19, 12.817], [-2.984, 0.001, 12.853], [-2.982, -4.254, 12.879], [-6.047, -6.29, 12.775], [-5.988, -2.094, 12.668], [-5.872, -10.606, 12.807], [-5.904, 2.145, 12.702], [-17.363, -19.715, 14.776], [-10.772, -9.692, 14.984], [-18.153, -17.155, 15.035], [-14.41, -13.498, 15.249], [-16.052, -8.063, 15.19], [-13.609, -16.024, 15.079], [-15.208, -10.548, 14.542], [-18.899, -14.274, 14.588], [-13.279, -8.848, 15.104], [-12.747, -11.562, 14.975], [-14.204, -6.273, 14.661], [-16.204, -15.254, 14.856], [-11.796, -14.154, 15.096], [-15.531, -17.886, 15.164], [-16.882, -12.564, 15.042], [-14.642, -20.43, 15.292], [-13.3, -7.419, 17.304], [-12.505, -10.135, 17.317], [-19.933, -17.52, 17.382], [-16.224, -13.835, 17.306], [-11.768, -12.693, 17.288], [-15.529, -16.37, 17.34], [-16.97, -11.162, 17.34], [-14.793, -19.029, 17.465], [-10.718, -8.249, 17.246], [-9.895, -10.856, 17.333], [-17.358, -18.252, 17.308], [-13.571, -14.598, 17.399], [-15.101, -9.315, 17.331], [-12.858, -17.236, 17.268], [-14.386, -11.936, 17.354], [-18.126, -15.616, 17.179], [-16.482, -19.428, 19.576], [-9.787, -9.433, 19.576], [-17.226, -16.798, 19.576], [-13.506, -13.116, 19.576], [-14.994, -7.855, 19.576], [-12.762, -15.746, 19.576], [-14.25, -10.485, 19.576], [-17.97, -14.168, 19.576], [-12.39, -8.644, 19.576], [-11.646, -11.274, 19.576], [-19.086, -18.639, 19.576], [-15.366, -14.957, 19.576], [-16.854, -9.696, 19.576], [-14.622, -17.587, 19.576], [-16.11, -12.326, 19.576], [-19.83, -16.009, 19.576], [-12.287, -7.217, 21.792], [-11.543, -9.847, 21.792], [-18.982, -17.212, 21.792], [-15.263, -13.53, 21.792], [-10.799, -12.477, 21.792], [-14.519, -16.16, 21.792], [-16.007, -10.899, 21.792], [-13.775, -18.79, 21.792], [-15.635, -20.631, 21.792], [-14.891, -6.428, 21.792], [-16.379, -18.001, 21.792], [-12.659, -14.319, 21.792], [-14.147, -9.058, 21.792], [-17.866, -12.74, 21.792], [-13.403, -11.688, 21.792], [-17.122, -15.371, 21.792]]}, "notes_on_the_results": {"known_limit": "There is no Hubbard U, and no spin unless the metal is a magnet, so the oxide's metal ions at the cut face may be poorly described. "}, "run_times": ["search of a film's placings with PET-MAD (136 atoms): 124 s on 16 vCPUs (AMD EPYC).", "r²SCAN+rVV10 relaxation of a slab, 5 runs (64 to 136 atoms): 94 to 787 s each on 16 vCPUs (AMD EPYC, Intel Xeon)."]}